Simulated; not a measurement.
{"formula": "VOF3", "space_group": "Cm", "property": "band gap", "method": {"name": "HSE06, without phonons or spin–orbit coupling, but for the values that name the coupling", "program": "dft"}, "notes": ["HSE06's band edges were sought on its k-mesh, at points where the ground state's bands lie at or near their edges, and where its own levels pointed to a narrower gap. So a place that symmetry doesn't fix is usually taken from those bands, and is only rough.", "Coordinates of k are in the reciprocal axes of the conventional cell."], "structure": {"cell": {"a": 12.159, "b": 7.832, "c": 5.564, "beta": 114.31}, "sites": [["V", "2a", 0, 0, 0], ["V", "2a", 0.2467, 0, 0.6805], ["V", "2a", 0.4959, 0, 0.4853], ["V", "2a", 0.7463, 0, 0.2443], ["O", "2a", 0.0975, 0, 0.2986], ["O", "2a", 0.3477, 0, 0.5644], ["O", "2a", 0.5906, 0, 0.7789], ["O", "2a", 0.8361, 0, 0.5422], ["F", "2a", 0.0897, 0, 0.8193], ["F", "2a", 0.3338, 0, 0.0194], ["F", "2a", 0.5935, 0, 0.3017], ["F", "2a", 0.8498, 0, 0.0795], ["F", "4b", 0.2032, 0.2123, 0.6583], ["F", "4b", 0.209, 0.2862, 0.1666], ["F", "4b", 0.457, 0.2881, 0.9285], ["F", "4b", 0.4576, 0.2132, 0.4072]], "relaxed_in": "r²SCAN+rVV10", "starting_structure": "a calculated one from the Materials Project"}, "values": {"band_gap_eV": 4.84, "gap_type": "indirect", "valence_top_at": "zone-boundary point k = (1, 0, −0.5)", "conduction_bottom_at": "near k = (0.42, 0.25, −0.25)", "least_direct_gap_eV": 4.88, "least_direct_gap_at": "zone-boundary point k = (1, 0, −0.5)", "band_gap_with_spin_orbit_eV": 4.84}, "ground_state": {"method": "r²SCAN+rVV10", "program": "dft", "energy_above_hull_meV_per_atom": 17, "band_gap_eV": 3.37, "magnetic_order": "none"}, "notes_on_the_results": {"notes": ["Spin–orbit coupling doesn't change the gap in r²SCAN on this structure, and so is taken not to change HSE06's.", "The remaining notes are on the crystal's structure and ground state.", "The crystal's relaxation began in space group P1 with 20 atoms in the primitive cell, and ended within 0.03 Å of the higher symmetry of space group Cm.", "The crystal lies 17 meV per atom above another structure of this formula, one from our own calculations in space group P2_1/c."], "on_the_method": {"known_error": "In our tests on 35 oxides of early transition metals to which it gave over 4 eV, HSE06's gap was always wider than the measured one, mostly an edge of absorption, by 1.0 eV on average."}}, "run_times": {"this_property": ["HSE06 single point with band energies (20 atoms, 24 k-points, bands at 4 k-points): 17 s on 16 vCPUs (AMD EPYC).", "r²SCAN single point (20 atoms, 36 k-points): 15 s on 4 vCPUs (AMD EPYC).", "r²SCAN single point (20 atoms, 175 k-points): 16 s on 16 vCPUs (AMD EPYC).", "r²SCAN single point with band energies, 3 runs (20 atoms, 36 k-points): from 9 s (bands at 24 k-points) to 20 s (bands at 162 k-points) on 16 vCPUs (AMD EPYC), summing to 40 s.", "r²SCAN+SOC single point with band energies (20 atoms, 36 k-points, with a search for the band edges over many further k-points): 52 s on 16 vCPUs (AMD EPYC).", "Together these used 34 vCPU-minutes.", "Of these, the runs added for a study of the band edges with spin–orbit coupling (methods run: r²SCAN, r²SCAN+SOC) used 30 vCPU-minutes.", "A calculation may also rest on runs that weren't added for it."]}}